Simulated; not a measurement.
{"formula": "La15FeGe9", "space_group": "P6_3mc", "property": "Bader charges", "method": {"name": "r²SCAN, with Bader's analysis of the density", "program": "our DFT code", "known_error": "In our tests on over 100 crystals, our DFT code's and VASP's mean charges of an element differed by 0.01 e in the median, and by about 0.3 e at most, in perchlorates, where our DFT code's match a calculation with all the electrons."}, "notes": ["Sites are numbered by element in the order of the structure's list, and are given only where an element's atoms differ by 0.05 e or more.", "A Bader charge is not an oxidation state: in a salt it's usually smaller, and in an alloy it also counts how the atoms share the space.", "Our own script averages the atoms' charges, and gives any maximum of the density on a bond between two like atoms of a non-metal or metalloid to those atoms.", "Electrons between the atoms, as in an electride, count as an atom's unless the density has a maximum there.", "The remaining notes are on the crystal's structure and ground state.", "r²SCAN puts the magnetic metals Cr, Fe and Co too low in energy beside many of their compounds, so one that has been made can seem unstable, most of all where that element is among its competing phases."], "caution": "The crystal's structure or ground state is in some doubt; see the notes after the results.", "structure": {"cell": {"a": 15.388, "c": 7.276}, "sites": [["La", "6c", 0.0818, 0.9182, 0], ["La", "6c", 0.2537, 0.7463, 0.3962], ["La", "6c", 0.4142, 0.5858, 0.9543], ["La", "12d", 0.0221, 0.3454, 0.6992], ["Fe", "2b", "1/3", "2/3", 0.2649], ["Ge", "6c", 0.1322, 0.8678, 0.4242], ["Ge", "6c", 0.198, 0.802, -0.0089], ["Ge", "6c", 0.4698, 0.5302, 0.4437]], "relaxed_in": "r²SCAN", "starting_structure": "a calculated one from the Materials Project"}, "values": {"mean_charges_e": {"La": 1.21, "Fe": -1.16, "Ge": -1.87}, "charges_of_unlike_sites_e": {"La1": 1.1, "La2": 1.1, "La3": 1.16, "La4": 1.34}, "mean_basin_volumes_Å3": {"La": 26.9, "Fe": 20.2, "Ge": 35.7}, "electrons_outside_the_atoms_per_formula_unit": 0.1}, "ground_state": {"method": "r²SCAN", "program": "our DFT code", "energy_above_hull_meV_per_atom": 92, "magnetic_order": "ferromagnetic"}, "notes_on_the_results": {"notes": ["The density has maxima away from the nuclei, whose 0.10 electrons per formula unit belong to no atom.", "The remaining notes are on the crystal's structure and ground state.", "The crystal's relaxation moved far from the starting structure.", "DFT often gives a metal weak moments that the real one lacks, so this one's may not be real."]}, "run_times": {"this_property": ["Our DFT code, r²SCAN single point with Bader charges (50 atoms, 112 k-points, spin-polarised): 20 min on 16 vCPUs (AMD EPYC)."]}}